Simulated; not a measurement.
{"formula": "La4Pd5Au2", "space_group": "P2/m", "property": "Bader charges", "method": {"name": "r²SCAN, with Bader's analysis of the density", "program": "our DFT code", "known_error": "In our tests on over 100 crystals, our DFT code's and VASP's mean charges of an element differed by 0.01 e in the median, and by about 0.3 e at most, in perchlorates, where our DFT code's match a calculation with all the electrons."}, "notes": ["Sites are numbered by element in the order of the structure's list, and are given only where an element's atoms differ by 0.05 e or more.", "A Bader charge is not an oxidation state: in a salt it's usually smaller, and in an alloy it also counts how the atoms share the space.", "Our own script averages the atoms' charges, and gives any maximum of the density on a bond between two like atoms of a non-metal or metalloid to those atoms.", "Electrons between the atoms, as in an electride, count as an atom's unless the density has a maximum there.", "The values leave out spin–orbit coupling."], "values": {"mean_charges_e": {"La": 1.56, "Pd": -0.85, "Au": -1.0}, "charges_of_unlike_sites_e": {"Pd1": -0.79, "Pd2": -0.86, "Pd3": -0.87}, "mean_basin_volumes_Å3": {"La": 21.6, "Pd": 23.5, "Au": 26.1}}, "structure": {"cell": {"a": 7.367, "b": 4.057, "c": 8.574, "beta": 91.46}, "sites": [["La", "2m", 0.2437, 0, 0.6207], ["La", "2m", 0.2533, 0, 0.1153], ["Pd", "1b", 0, 0.5, 0], ["Pd", "2n", 0.0245, 0.5, 0.3271], ["Pd", "2n", 0.3506, 0.5, 0.8786], ["Au", "2n", 0.4018, 0.5, 0.3608]], "relaxed_in": "r²SCAN", "starting_structure": "a calculated one from the Alexandria database"}, "ground_state": {"method": "r²SCAN", "program": "our DFT code", "energy_above_hull_meV_per_atom": 6, "magnetic_order": "none"}, "run_times": {"this_property": ["Our DFT code, r²SCAN single point with Bader charges (11 atoms, 360 k-points): 20 s on 16 vCPUs (AMD EPYC)."]}}